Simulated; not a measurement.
{"material": "amorphous Si₀.₉Ca₀.₁O₁.₉ on Si", "family": "amorphous insulators on silicon, germanium and other cubic channels", "design": {"channel": "Si", "host": "Si", "guest": "Ca", "share": 0.1, "nitrogen": 0}, "what": "one periodic stack of amorphous Si₀.₉Ca₀.₁O₁.₉ and Si(001), with two interfaces", "formula": "Ca4O98Si127", "method": "A stack is periodic, with two abrupt interfaces on Si(001), and has no native oxide, interlayer, hydrogen or fixed charge. The insulator has just enough extra anions to take the electrons of the faces' cut bonds. The insulator was melted and quenched between the faces by the learned potential PET-MAD, with every mass set to 25 u, under restraints that keep the channel whole, its back bonds free of anions, the anions apart and the film unpolarised. Then r²SCAN relaxed it for up to about eight steps at one k-point, with the channel's inner planes held, and lined up the two sides by the potentials at their atoms. The insulator's edges are medians over 6 cells of the glass alone, which PET-MAD quenched and r²SCAN relaxed. They are from PBE0 with 1/ε∞ of exact exchange, in one snapshot of PET-MAD's zero-point and 300 K vibrations. The channel's edges are HSE06's at r²SCAN's lattice, with the valence edge raised as spin–orbit coupling raises r²SCAN's. The code is our DFT code, but for the channel's lattice and spin–orbit shift and the glass's ε∞, which are VASP's.", "check_against_measurements": {"summary": "This method failed its check, against internal photoemission from one group on 12 channels and photoemission from seven groups on silicon. Between channels, a change in the insulator's conduction edge over the channel's valence edge was 0.68 eV off (root mean square), where 0.5 was allowed and predicting no change gives 0.70. A change of insulator was 0.69 eV off for electrons, against 0.64, and 0.87 for holes, against 0.92. Without silica, both were about twice as far off as predicting no change. Against internal photoemission, the conduction edges of insulators other than silica lay 0.5 eV too low on silicon, on average, and 0.5 eV too high on germanium. Barriers for holes were 0.7 eV too high on average, and Al₂O₃'s and HfO₂'s on silicon 0.9 to 2.3 eV too high. Nine of the alloy channels weren't compared, SiGe among them. The channel's gap, which the barrier for electrons subtracts, is unchecked, as are the density, the permittivity and the bonds.", "properties": {}}, "caveats": ["The potential feels no long-range field, and it sets where the ions near the interface end up, and so the interface's dipole. Melting eight pairs again in r²SCAN moved their mean barriers by up to 0.7 eV, and the standard errors leave that out.", "A stack has a gap if r²SCAN gives it over 0.3 eV at its one k-point. The others are averaged in, and the mean is unsound if they are the majority.", "By our own rule, a cell is partly crystallised if its cations' strongest Bragg peak is over half a perfect crystal's. Glassy ones have 0.15 to 0.4 of it, and some lie between.", "The hybrid's gaps of these glasses can miss those of real films by about 2 eV either way. Silica's is 9.9 eV against a measured 8.9 (Afanas'ev and Stesmans, 2000)."], "against_photoemission": "This very pair wasn't compared. In the check's SiO₂ on Si, the insulator's conduction edge over the channel's valence edge is 0.11 eV below the median of 3 series of measurements (whose values span 0.2 eV), and the barrier for holes is 1.13 eV above the median of 5 series of measurements (whose values span 0.5 eV). This design may miss by another amount.", "this_stack": {"electron_barrier_ev": 3.728, "hole_barrier_ev": 3.817, "r2scan_gap_at_one_k_point_ev": 0.432}, "mean_of_all_stacks": {"electron_barrier_ev": 2.688, "hole_barrier_ev": 4.856, "percent_with_a_gap": 70.0}, "partly_crystallised": false, "strongest_bragg_peak_of_the_cations": 0.165, "mean_atom_of_the_channel_faces": {"bonds_to_insulator_anions": 2.0, "bonds_to_insulator_cations": 0.062, "bonds_along_the_face": 0.125, "share_with_under_four_bonds": 0.0}, "largest_force_left_ev_angstrom": 0.1, "quench_ps": 13.8, "structure_from_learned_potential": {"lattice_angstrom": [[10.88, 0.0, 0.0], [0.0, 10.88, 0.0], [0.0, 0.0, 31.955]], "sites_fractional": [["Si", 0.9783, 0.9811, 0.4216], ["Si", 0.2964, 0.2738, 0.4344], ["Si", 0.989, 0.4003, 0.4439], ["Si", 0.2328, 0.7574, 0.4256], ["Si", 0.5375, 0.0297, 0.4264], ["Si", 0.742, 0.26, 0.4296], ["Si", 0.4884, 0.4921, 0.4266], ["Si", 0.7886, 0.7664, 0.4255], ["Si", 0.1328, 0.366, 0.3885], ["Si", 0.3826, 0.1272, 0.3859], ["Si", 0.1196, 0.8766, 0.3793], ["Si", 0.3727, 0.6325, 0.3859], ["Si", 0.6231, 0.3789, 0.3834], ["Si", 0.8693, 0.1328, 0.3848], ["Si", 0.6334, 0.8731, 0.3854], ["Si", 0.8798, 0.6243, 0.3806], ["Si", 0.0043, 0.2493, 0.3425], ["Si", 0.2531, 0.005, 0.3418], ["Si", 0.9995, 0.7481, 0.3385], ["Si", 0.2481, 0.5015, 0.3435], ["Si", 0.5003, 0.2517, 0.3409], ["Si", 0.7515, 0.0021, 0.3412], ["Si", 0.5022, 0.7517, 0.3424], ["Si", 0.7498, 0.501, 0.3409], ["Si", 0.125, 0.125, 0.2979], ["Si", 0.375, 0.375, 0.2979], ["Si", 0.125, 0.625, 0.2979], ["Si", 0.375, 0.875, 0.2979], ["Si", 0.625, 0.125, 0.2979], ["Si", 0.875, 0.375, 0.2979], ["Si", 0.625, 0.625, 0.2979], ["Si", 0.875, 0.875, 0.2979], ["Si", 0.0, 0.0, 0.2553], ["Si", 0.25, 0.25, 0.2553], ["Si", 0.0, 0.5, 0.2553], ["Si", 0.25, 0.75, 0.2553], ["Si", 0.5, 0.0, 0.2553], ["Si", 0.75, 0.25, 0.2553], ["Si", 0.5, 0.5, 0.2553], ["Si", 0.75, 0.75, 0.2553], ["Si", 0.125, 0.375, 0.2128], ["Si", 0.375, 0.125, 0.2128], ["Si", 0.125, 0.875, 0.2128], ["Si", 0.375, 0.625, 0.2128], ["Si", 0.625, 0.375, 0.2128], ["Si", 0.875, 0.125, 0.2128], ["Si", 0.625, 0.875, 0.2128], ["Si", 0.875, 0.625, 0.2128], ["Si", 0.0, 0.25, 0.1702], ["Si", 0.25, 0.0, 0.1702], ["Si", 0.0, 0.75, 0.1702], ["Si", 0.25, 0.5, 0.1702], ["Si", 0.5, 0.25, 0.1702], ["Si", 0.75, 0.0, 0.1702], ["Si", 0.5, 0.75, 0.1702], ["Si", 0.75, 0.5, 0.1702], ["Si", 0.125, 0.125, 0.1277], ["Si", 0.375, 0.375, 0.1277], ["Si", 0.125, 0.625, 0.1277], ["Si", 0.375, 0.875, 0.1277], ["Si", 0.625, 0.125, 0.1277], ["Si", 0.875, 0.375, 0.1277], ["Si", 0.625, 0.625, 0.1277], ["Si", 0.875, 0.875, 0.1277], ["Si", 0.0011, 0.9985, 0.0873], ["Si", 0.2484, 0.2531, 0.0849], ["Si", 0.0005, 0.5024, 0.0823], ["Si", 0.2509, 0.7482, 0.0851], ["Si", 0.5019, 0.9979, 0.0848], ["Si", 0.7536, 0.2504, 0.0851], ["Si", 0.4998, 0.4978, 0.088], ["Si", 0.7519, 0.7538, 0.0859], ["Si", 0.1283, 0.3781, 0.039], ["Si", 0.3789, 0.1277, 0.0447], ["Si", 0.1305, 0.8815, 0.0466], ["Si", 0.3832, 0.6248, 0.0452], ["Si", 0.6265, 0.379, 0.0454], ["Si", 0.8885, 0.1297, 0.0448], ["Si", 0.6293, 0.875, 0.042], ["Si", 0.8816, 0.642, 0.0412], ["Si", 0.0294, 0.2241, 0.9974], ["Si", 0.2391, 0.0166, 0.0041], ["Si", 0.9512, 0.7657, 0.9808], ["Si", 0.2865, 0.482, 0.0014], ["Si", 0.4888, 0.2677, 0.0025], ["Si", 0.7779, 0.9908, 0.0056], ["Si", 0.5398, 0.7107, 0.0043], ["Si", 0.7038, 0.5497, 0.0096], ["O", 0.9848, 0.9527, 0.6359], ["Si", 0.0157, 0.1469, 0.4956], ["O", 0.3663, 0.3684, 0.9014], ["O", 0.5547, 0.5612, 0.4659], ["Si", 0.5306, 0.5675, 0.7998], ["O", 0.0104, 0.6295, 0.5183], ["Si", 0.7024, 0.6946, 0.8561], ["Si", 0.176, 0.6616, 0.6813], ["Si", 0.7205, 0.4333, 0.5615], ["O", 0.8492, 0.3923, 0.4273], ["O", 0.8602, 0.0584, 0.8485], ["O", 0.4741, 0.861, 0.669], ["O", 0.4189, 0.2207, 0.5351], ["O", 0.1486, 0.6614, 0.4522], ["Si", 0.598, 0.9394, 0.869], ["O", 0.688, 0.5948, 0.6768], ["Si", 0.4642, 0.2151, 0.6579], ["O", 0.2305, 0.7338, 0.8089], ["O", 0.7288, 0.076, 0.9676], ["Ca", 0.3719, 0.8871, 0.7944], ["O", 0.1431, 0.9957, 0.9083], ["O", 0.2989, 0.0128, 0.5254], ["O", 0.5723, 0.61, 0.753], ["O", 0.8524, 0.7204, 0.6375], ["Si", 0.6604, 0.2867, 0.7233], ["O", 0.1315, 0.3747, 0.9124], ["Si", 0.1487, 0.8388, 0.9147], ["Si", 0.9878, 0.3436, 0.9099], ["Si", 0.2399, 0.3016, 0.6127], ["O", 0.2249, 0.2089, 0.8578], ["O", 0.3841, 0.5502, 0.805], ["Si", 0.9719, 0.8087, 0.6321], ["Si", 0.7733, 0.2084, 0.5253], ["O", 0.2769, 0.4177, 0.5837], ["Si", 0.8464, 0.7219, 0.7806], ["Si", 0.6602, 0.6175, 0.4963], ["O", 0.2892, 0.7958, 0.9149], ["O", 0.7451, 0.4913, 0.9646], ["O", 0.904, 0.2247, 0.7877], ["O", 0.2836, 0.8657, 0.4564], ["O", 0.6314, 0.0641, 0.8944], ["O", 0.2086, 0.6467, 0.567], ["O", 0.5648, 0.2934, 0.6845], ["Si", 0.8574, 0.1979, 0.8354], ["O", 0.6081, 0.7009, 0.5346], ["Si", 0.1198, 0.6815, 0.777], ["O", 0.7106, 0.6003, 0.8945], ["O", 0.9918, 0.7548, 0.7782], ["O", 0.0085, 0.2796, 0.474], ["O", 0.3858, 0.3722, 0.9937], ["O", 0.2011, 0.4855, 0.5075], ["Si", 0.2539, 0.5898, 0.8249], ["Ca", 0.1347, 0.9866, 0.5831], ["O", 0.416, 0.5701, 0.5419], ["O", 0.247, 0.5612, 0.8736], ["Si", 0.2511, 0.4597, 0.9101], ["O", 0.8193, 0.6237, 0.7445], ["O", 0.3987, 0.8048, 0.5225], ["Ca", 0.9059, 0.9278, 0.8924], ["O", 0.6378, 0.1355, 0.4322], ["O", 0.7408, 0.2703, 0.4813], ["O", 0.5457, 0.9405, 0.7423], ["Si", 0.2387, 0.0627, 0.8745], ["O", 0.8864, 0.1135, 0.5192], ["O", 0.4735, 0.2503, 0.8398], ["O", 0.3069, 0.69, 0.6613], ["O", 0.5404, 0.213, 0.9585], ["O", 0.4411, 0.0955, 0.6864], ["O", 0.3338, 0.2891, 0.6524], ["Si", 0.0358, 0.4611, 0.6382], ["O", 0.5966, 0.4448, 0.815], ["O", 0.2677, 0.9062, 0.6268], ["O", 0.4868, 0.984, 0.4724], ["O", 0.1377, 0.1214, 0.9894], ["O", 0.8766, 0.8967, 0.9833], ["Si", 0.4394, 0.9581, 0.7052], ["O", 0.5729, 0.6784, 0.8314], ["O", 0.9432, 0.2739, 0.8694], ["O", 0.2622, 0.2153, 0.4793], ["O", 0.816, 0.3183, 0.558], ["Si", 0.5961, 0.0809, 0.9434], ["O", 0.1797, 0.6787, 0.7314], ["O", 0.0981, 0.3273, 0.6294], ["Si", 0.8695, 0.1359, 0.7476], ["O", 0.7367, 0.5097, 0.5185], ["O", 0.4781, 0.741, 0.9595], ["O", 0.5888, 0.2453, 0.7667], ["Si", 0.5961, 0.2951, 0.8147], ["O", 0.0482, 0.7867, 0.8844], ["Si", 0.7975, 0.5814, 0.6425], ["Si", 0.3654, 0.2415, 0.8741], ["Si", 0.4688, 0.7075, 0.5512], ["Si", 0.5387, 0.2284, 0.5643], ["O", 0.7473, 0.7058, 0.4694], ["Si", 0.8154, 0.5639, 0.9274], ["Si", 0.0883, 0.5566, 0.4818], ["O", 0.0468, 0.0382, 0.4627], ["O", 0.9638, 0.2663, 0.9539], ["Si", 0.6932, 0.5654, 0.726], ["O", 0.8732, 0.6913, 0.9455], ["O", 0.1343, 0.5248, 0.6694], ["O", 0.7424, 0.5266, 0.5999], ["O", 0.1164, 0.1456, 0.532], ["O", 0.7846, 0.2119, 0.7132], ["O", 0.2524, 0.1786, 0.5848], ["O", 0.5817, 0.9601, 0.8189], ["Si", 0.661, 0.9492, 0.7744], ["O", 0.0213, 0.7809, 0.5838], ["O", 0.1305, 0.5446, 0.7992], ["Si", 0.3684, 0.9198, 0.4936], ["O", 0.3684, 0.111, 0.9009], ["O", 0.4781, 0.8771, 0.8886], ["O", 0.454, 0.747, 0.5991], ["O", 0.7441, 0.8267, 0.7754], ["O", 0.9814, 0.0632, 0.7292], ["O", 0.2577, 0.5321, 0.9547], ["O", 0.8848, 0.8742, 0.4391], ["Si", 0.4134, 0.8644, 0.937], ["Si", 0.06, 0.6485, 0.5652], ["O", 0.7067, 0.4227, 0.7337], ["O", 0.3928, 0.3867, 0.4439], ["O", 0.0868, 0.804, 0.9642], ["O", 0.6518, 0.1458, 0.5458], ["O", 0.718, 0.2564, 0.8394], ["O", 0.2618, 0.9775, 0.8364], ["O", 0.9212, 0.476, 0.9114], ["O", 0.3104, 0.9339, 0.728], ["O", 0.3108, 0.9325, 0.9721], ["O", 0.7106, 0.8364, 0.8742], ["O", 0.5154, 0.182, 0.612], ["Ca", 0.1211, 0.9732, 0.6938], ["Si", 0.2765, 0.1642, 0.5293], ["O", 0.9005, 0.4805, 0.6592], ["Si", 0.2784, 0.5242, 0.5491], ["O", 0.5854, 0.3713, 0.5665], ["O", 0.521, 0.9646, 0.9592], ["O", 0.8213, 0.6682, 0.8273], ["Si", 0.3714, 0.8065, 0.6366], ["O", 0.0697, 0.7592, 0.668], ["O", 0.0169, 0.5357, 0.5944], ["O", 0.756, 0.0545, 0.7676]]}, "structure_after_r2scan": {"lattice_angstrom": [[10.88, 0.0, 0.0], [0.0, 10.88, 0.0], [0.0, 0.0, 31.955]], "sites_fractional": [["Si", 0.9738, 0.9795, 0.4194], ["Si", 0.2936, 0.2694, 0.4331], ["Si", 0.9898, 0.399, 0.4422], ["Si", 0.2272, 0.7571, 0.4226], ["Si", 0.5356, 0.0269, 0.4254], ["Si", 0.7406, 0.2585, 0.4279], ["Si", 0.4826, 0.492, 0.4256], ["Si", 0.7828, 0.7653, 0.4244], ["Si", 0.1324, 0.3657, 0.3863], ["Si", 0.3793, 0.1239, 0.3846], ["Si", 0.1145, 0.8761, 0.3773], ["Si", 0.37, 0.6329, 0.3854], ["Si", 0.6191, 0.3795, 0.3833], ["Si", 0.8671, 0.1319, 0.3838], ["Si", 0.6304, 0.871, 0.3832], ["Si", 0.8763, 0.6206, 0.3807], ["Si", 0.0024, 0.2478, 0.3418], ["Si", 0.251, 0.0025, 0.3408], ["Si", 0.9955, 0.7447, 0.3381], ["Si", 0.2486, 0.501, 0.3427], ["Si", 0.4989, 0.2508, 0.3407], ["Si", 0.7507, 0.001, 0.3406], ["Si", 0.4998, 0.7495, 0.3415], ["Si", 0.7472, 0.4984, 0.3407], ["Si", 0.125, 0.125, 0.2979], ["Si", 0.375, 0.375, 0.2979], ["Si", 0.125, 0.625, 0.2979], ["Si", 0.375, 0.875, 0.2979], ["Si", 0.625, 0.125, 0.2979], ["Si", 0.875, 0.375, 0.2979], ["Si", 0.625, 0.625, 0.2979], ["Si", 0.875, 0.875, 0.2979], ["Si", 0.0, 0.0, 0.2553], ["Si", 0.25, 0.25, 0.2553], ["Si", 0.0, 0.5, 0.2553], ["Si", 0.25, 0.75, 0.2553], ["Si", 0.5, 0.0, 0.2553], ["Si", 0.75, 0.25, 0.2553], ["Si", 0.5, 0.5, 0.2553], ["Si", 0.75, 0.75, 0.2553], ["Si", 0.125, 0.375, 0.2128], ["Si", 0.375, 0.125, 0.2128], ["Si", 0.125, 0.875, 0.2128], ["Si", 0.375, 0.625, 0.2128], ["Si", 0.625, 0.375, 0.2128], ["Si", 0.875, 0.125, 0.2128], ["Si", 0.625, 0.875, 0.2128], ["Si", 0.875, 0.625, 0.2128], ["Si", 0.0, 0.25, 0.1702], ["Si", 0.25, 0.0, 0.1702], ["Si", 0.0, 0.75, 0.1702], ["Si", 0.25, 0.5, 0.1702], ["Si", 0.5, 0.25, 0.1702], ["Si", 0.75, 0.0, 0.1702], ["Si", 0.5, 0.75, 0.1702], ["Si", 0.75, 0.5, 0.1702], ["Si", 0.125, 0.125, 0.1277], ["Si", 0.375, 0.375, 0.1277], ["Si", 0.125, 0.625, 0.1277], ["Si", 0.375, 0.875, 0.1277], ["Si", 0.625, 0.125, 0.1277], ["Si", 0.875, 0.375, 0.1277], ["Si", 0.625, 0.625, 0.1277], ["Si", 0.875, 0.875, 0.1277], ["Si", 0.9968, 0.9996, 0.0861], ["Si", 0.2484, 0.2525, 0.0846], ["Si", 0.0005, 0.5011, 0.082], ["Si", 0.2523, 0.7439, 0.0845], ["Si", 0.5022, 0.9978, 0.0842], ["Si", 0.7538, 0.2486, 0.0843], ["Si", 0.4978, 0.4973, 0.0873], ["Si", 0.751, 0.7541, 0.0854], ["Si", 0.1263, 0.3749, 0.0382], ["Si", 0.3801, 0.1291, 0.0441], ["Si", 0.1426, 0.8922, 0.0485], ["Si", 0.3798, 0.6206, 0.0426], ["Si", 0.6243, 0.3765, 0.045], ["Si", 0.8842, 0.1262, 0.0415], ["Si", 0.6258, 0.8722, 0.0406], ["Si", 0.877, 0.6369, 0.041], ["Si", 0.0285, 0.2227, 0.9958], ["Si", 0.241, 0.0229, 0.0019], ["Si", 0.9432, 0.7513, 0.9797], ["Si", 0.2825, 0.4749, 0.9991], ["Si", 0.4883, 0.2681, 0.0011], ["Si", 0.7756, 0.9821, 0.0024], ["Si", 0.536, 0.7084, 0.0028], ["Si", 0.6987, 0.5474, 0.0092], ["O", 0.9687, 0.9463, 0.6331], ["Si", 0.0109, 0.1451, 0.4936], ["O", 0.3474, 0.3602, 0.8984], ["O", 0.5443, 0.562, 0.4656], ["Si", 0.5186, 0.5587, 0.7992], ["O", 0.0067, 0.6267, 0.5158], ["Si", 0.6895, 0.6891, 0.8559], ["Si", 0.1634, 0.6557, 0.6783], ["Si", 0.7105, 0.4325, 0.56], ["O", 0.8509, 0.3871, 0.4248], ["O", 0.8406, 0.0381, 0.8422], ["O", 0.458, 0.858, 0.6677], ["O", 0.4136, 0.2118, 0.534], ["O", 0.1438, 0.6604, 0.4494], ["Si", 0.5872, 0.9349, 0.8677], ["O", 0.6772, 0.5846, 0.6766], ["Si", 0.4557, 0.2113, 0.6571], ["O", 0.2195, 0.7284, 0.8054], ["O", 0.7297, 0.0639, 0.9626], ["Ca", 0.3574, 0.8878, 0.7945], ["O", 0.1266, 0.9895, 0.9089], ["O", 0.2952, 0.0035, 0.5234], ["O", 0.5622, 0.5991, 0.7523], ["O", 0.8388, 0.7129, 0.6361], ["Si", 0.6471, 0.2809, 0.7224], ["O", 0.1096, 0.3823, 0.9027], ["Si", 0.1376, 0.8327, 0.917], ["Si", 0.9717, 0.3323, 0.9058], ["Si", 0.2301, 0.2929, 0.611], ["O", 0.2074, 0.1985, 0.856], ["O", 0.3714, 0.5442, 0.8012], ["Si", 0.9571, 0.802, 0.6302], ["Si", 0.7678, 0.2088, 0.5238], ["O", 0.2665, 0.407, 0.581], ["Si", 0.8345, 0.714, 0.7804], ["Si", 0.6493, 0.6205, 0.4959], ["O", 0.2788, 0.7917, 0.9147], ["O", 0.7331, 0.4838, 0.9642], ["O", 0.8878, 0.2136, 0.7853], ["O", 0.2762, 0.8723, 0.451], ["O", 0.619, 0.0614, 0.892], ["O", 0.1978, 0.6393, 0.5671], ["O", 0.5521, 0.2947, 0.6834], ["Si", 0.8411, 0.1804, 0.8327], ["O", 0.5971, 0.7057, 0.5337], ["Si", 0.1081, 0.674, 0.7745], ["O", 0.6947, 0.5995, 0.8954], ["O", 0.9799, 0.7473, 0.7765], ["O", 0.0083, 0.2778, 0.472], ["O", 0.3858, 0.3703, 0.9888], ["O", 0.2047, 0.4881, 0.5049], ["Si", 0.2434, 0.5852, 0.8225], ["Ca", 0.1166, 0.9845, 0.5824], ["O", 0.4112, 0.5679, 0.5457], ["O", 0.2433, 0.5615, 0.8714], ["Si", 0.2354, 0.456, 0.9068], ["O", 0.8093, 0.6166, 0.7438], ["O", 0.3847, 0.7862, 0.5136], ["Ca", 0.8973, 0.9298, 0.8925], ["O", 0.6359, 0.1324, 0.4301], ["O", 0.7367, 0.2701, 0.4793], ["O", 0.532, 0.9286, 0.7414], ["Si", 0.221, 0.0542, 0.8743], ["O", 0.8816, 0.1145, 0.5173], ["O", 0.4559, 0.238, 0.8375], ["O", 0.2923, 0.6879, 0.657], ["O", 0.5407, 0.208, 0.9577], ["O", 0.4375, 0.0909, 0.6854], ["O", 0.3231, 0.2811, 0.6507], ["Si", 0.0245, 0.4525, 0.6353], ["O", 0.5808, 0.4342, 0.8147], ["O", 0.2473, 0.9106, 0.6283], ["O", 0.4837, 0.9766, 0.4704], ["O", 0.1384, 0.1228, 0.9854], ["O", 0.8669, 0.8823, 0.9788], ["Si", 0.4276, 0.9542, 0.7048], ["O", 0.5613, 0.67, 0.8305], ["O", 0.9293, 0.2447, 0.8687], ["O", 0.261, 0.208, 0.4774], ["O", 0.809, 0.3202, 0.5557], ["Si", 0.5927, 0.0755, 0.9419], ["O", 0.1659, 0.6694, 0.7284], ["O", 0.0871, 0.3181, 0.6266], ["Si", 0.8537, 0.1278, 0.7445], ["O", 0.7264, 0.5126, 0.5176], ["O", 0.4727, 0.7372, 0.9577], ["O", 0.5727, 0.2385, 0.7649], ["Si", 0.5799, 0.2846, 0.8136], ["O", 0.0347, 0.7809, 0.8873], ["Si", 0.7854, 0.5738, 0.642], ["Si", 0.3476, 0.2323, 0.8722], ["Si", 0.4561, 0.7099, 0.5493], ["Si", 0.5329, 0.2236, 0.5633], ["O", 0.7357, 0.7072, 0.4678], ["Si", 0.8014, 0.5513, 0.926], ["Si", 0.0885, 0.5551, 0.4803], ["O", 0.041, 0.0366, 0.4605], ["O", 0.9637, 0.2642, 0.9519], ["Si", 0.6838, 0.5559, 0.7261], ["O", 0.8768, 0.6687, 0.9439], ["O", 0.1254, 0.519, 0.6646], ["O", 0.7281, 0.5234, 0.599], ["O", 0.1128, 0.1393, 0.5294], ["O", 0.7682, 0.2038, 0.7103], ["O", 0.245, 0.1694, 0.5833], ["O", 0.5695, 0.9546, 0.8174], ["Si", 0.6481, 0.9396, 0.7731], ["O", 0.0074, 0.7723, 0.5821], ["O", 0.12, 0.5382, 0.7971], ["Si", 0.3616, 0.9134, 0.4901], ["O", 0.352, 0.1029, 0.8993], ["O", 0.4658, 0.8733, 0.8866], ["O", 0.4317, 0.7695, 0.594], ["O", 0.7314, 0.8176, 0.7743], ["O", 0.9659, 0.0582, 0.7251], ["O", 0.2411, 0.5206, 0.9525], ["O", 0.8792, 0.8734, 0.4367], ["Si", 0.4056, 0.8603, 0.9357], ["Si", 0.0494, 0.6407, 0.5638], ["O", 0.7004, 0.4136, 0.7338], ["O", 0.3883, 0.3835, 0.4413], ["O", 0.0821, 0.7954, 0.967], ["O", 0.6473, 0.144, 0.544], ["O", 0.7031, 0.2423, 0.8368], ["O", 0.2379, 0.9669, 0.8362], ["O", 0.8867, 0.4532, 0.9039], ["O", 0.2973, 0.9341, 0.7271], ["O", 0.3043, 0.9349, 0.969], ["O", 0.6988, 0.8318, 0.8727], ["O", 0.5093, 0.1799, 0.6111], ["Ca", 0.1091, 0.9668, 0.6922], ["Si", 0.2721, 0.1551, 0.5281], ["O", 0.89, 0.4721, 0.6567], ["Si", 0.2728, 0.5202, 0.5492], ["O", 0.5767, 0.3673, 0.5634], ["O", 0.516, 0.96, 0.9571], ["O", 0.8079, 0.66, 0.8269], ["Si", 0.3533, 0.8108, 0.6352], ["O", 0.0562, 0.7524, 0.6654], ["O", 0.0038, 0.5244, 0.5908], ["O", 0.7399, 0.0445, 0.7628]]}, "definitions": "The barrier for holes is the channel's valence edge less the insulator's, and that for electrons is the insulator's conduction edge less the channel's. By our own rule, the glass's valence edge passes over one filled level for every 20 anions, which in oxides usually puts it 0.2 to 0.7 eV under the highest, and with nitrogen can put it further. Its conduction edge passes over up to as many empty levels that are spread over fewer than ten atoms.", "run_times": ["r²SCAN and HSE06 on the channel's crystal in our DFT code (8 atoms): 26 s on 16 vCPUs (Intel Xeon).", "melt, quench and vibrations of the glass with PET-MAD, 6 runs (116 atoms): 1,632 to 4,626 s each on 4 vCPUs (AMD EPYC, Intel Xeon).", "r²SCAN relaxation of the glass in our DFT code, 6 runs (116 atoms): 121 to 606 s each on 16 vCPUs (AMD EPYC, Intel Xeon).", "levels of the glass in our DFT code, once with HSE06 and twice with dielectric-dependent PBE0, 6 runs (116 atoms): 192 to 542 s each on 16 vCPUs (AMD EPYC, Intel Xeon).", "melt and quench of the insulator on the channel with PET-MAD, 10 runs (229 atoms): 772 to 1,442 s each on 16 vCPUs (AMD EPYC, Intel Xeon).", "r²SCAN relaxation of the stack in our DFT code, 10 runs (229 atoms): 102 to 323 s each on 16 vCPUs (AMD EPYC, Intel Xeon)."]}